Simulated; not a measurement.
{"formula": "AuIn5Se8", "space_group": "P-42m", "property": "phonon-limited carrier mobility", "of": {"carriers": "electrons"}, "method": {"name": "An attempt at the Boltzmann equation with all phonons and electron–phonon matrix elements in PBEsol at the structure given", "program": "ABINIT 10.8.3"}, "caution": "Some of these results are doubtful; see the notes after them.", "values": {"drift_mobility_300K_cm2_per_V_s": null}, "structure": {"cell": {"a": 5.795, "c": 11.659}, "sites": [["Au", "1a", 0, 0, 0], ["In", "1b", 0.5, 0.5, 0.5], ["In", "4m", 0, 0.5, 0.2432], ["Se", "4n", 0.2246, 0.2246, 0.3875], ["Se", "4n", 0.2757, 0.2757, 0.8877]], "relaxed_in": "r²SCAN+rVV10", "starting_structure": "a calculated one, made by putting other elements into a structure from the Materials Project or the Crystallography Open Database and relaxing it with the learned potential PET-OMat"}, "ground_state": {"method": "r²SCAN+rVV10", "program": "our DFT code", "energy_above_hull_meV_per_atom": 26, "magnetic_order": "none"}, "notes_on_the_results": {"notes": ["No value is given, since we calculate the scattering in PBEsol, in which this crystal's valence and conduction bands overlap or lie under 0.1 eV apart, or else meet once spin–orbit coupling is added.", "The remaining notes are on the crystal's structure and ground state.", "In r²SCAN+rVV10, a gap as narrow as this crystal's is often half the real one, or less."], "on_the_method": {"known_error": "It leaves out defects, dopants, polarons and two-phonon scattering, and our tests, in which ten mobilities came out 0.7 to 3.2 times those measured, had no run that failed a check, as this one did."}}, "run_times": {"this_property": ["ABINIT, PBEsol search for band valleys with its ground state (14 atoms): 7.6 min on 32 vCPUs (AMD EPYC)."]}}